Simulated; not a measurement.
{"formula": "AgCuOS", "space_group": "P2_1/m", "property": "relaxed structure and formation energy", "method": {"name": "r²SCAN", "program": "dft", "known_error": "On compounds other than oxides and halides in our tests, it missed measured formation enthalpies by 0.06 eV per atom and volumes by 1.6% on average. Its competing phases and elements may have used one too. Put on one zero, their energies agreed within 0.13 meV per atom in nine of ten, but about one magnetic run in fifty ended in another state."}, "notes": ["A learned potential took the relaxation's first steps, and DFT finished it. No distortion of lower symmetry was looked for, except any that an order of spins or orbitals brings, so the crystal may be unstable against one.", "The hull is built from a list of measured and predicted phases of these elements, in the same method. Most of those were relaxed by a learned potential and then loosely by DFT, which in a few left the potential's cell as it was.", "In our tests the cohesive energies of 22 transition metals missed by 0.4 eV per atom on average, and a compound carries its elements' errors in proportion.", "The states at the Fermi level are averaged over about 0.1 eV.", "Our list of phases has no other structure of this formula, so none was compared.", "r²SCAN binds monovalent Cu in oxides too weakly against divalent Cu and the metal, by about 0.1 eV for each Cu atom in our test against measurement. So it makes Cu₂O unstable against CuO and Cu, though the real one is stable.", "r²SCAN can give a metal moments that are too large, or that the real one lacks, and can choose the wrong order."], "caution": "Some of these results are doubtful; see the notes after them.", "structure": {"cell": {"a": 3.723, "b": 3.606, "c": 9.042, "beta": 90.1}, "sites": [["Ag", "2e", 0.2483, 0.25, 0.3524], ["Cu", "2e", 0.2546, 0.25, 0.932], ["O", "2e", 0.7528, 0.25, 0.9803], ["S", "2e", 0.2519, 0.25, 0.6711]], "relaxed_in": "r²SCAN", "before_relaxation": {"source": "a calculated one from the Open Quantum Materials Database", "space_group": "P4/nmm", "origin_choice": 2, "cell": {"a": 3.672, "c": 9.038}, "sites": [["Ag", "2c", 0.25, 0.25, 0.3565], ["Cu", "2c", 0.25, 0.25, 0.9313], ["O", "2a", 0.75, 0.25, 0], ["S", "2c", 0.25, 0.25, 0.6672]]}}, "values": {"formation_energy_eV_per_atom": -0.29, "energy_above_hull_meV_per_atom": 280, "cohesive_energy_eV_per_atom": 3.43, "band_gap_eV": 0.0, "states_at_fermi_level_per_eV_per_atom": 0.54, "unenhanced_sommerfeld_coefficient_mJ_per_K2_per_mol_of_atoms": 1.26, "density_g_per_cm3": 6.0, "volume_Å3_per_atom": 15.17, "magnetic_order": "antiferromagnetic", "kind_of_order_is_decided_in_this_method": true, "net_moment_μB_per_formula_unit": 0.0, "dimensions_of_bonding": 3, "is_polar": false, "nearest_neighbours_Å": {"Cu–O": 1.9, "Cu–S": 2.36, "Ag–S": 2.6}, "neighbours": {"Ag": "5 S (4 at 2.60 and 1 at 2.88 Å) [AgS₅ square pyramid]", "Cu": "4 O (1 at 1.90, 1 at 1.92 and 2 at 1.97 Å) and 1 S at 2.36 Å [CuO₄S square pyramid]", "O": "4 Cu (1 at 1.90, 1 at 1.92 and 2 at 1.97 Å)", "S": "1 Cu at 2.36 Å and 5 Ag (4 at 2.60 and 1 at 2.88 Å)"}, "shortest_distances_of_other_pairs_Å": {"Cu–Cu": 2.84, "Ag–Ag": 3.61, "Ag–Cu": 3.65}, "lowest_mixture_of_other_formulas": [{"formula": "Ag3SO4", "space_group": "Fm-3m", "share_of_atoms": 0.5, "formation_energy_eV_per_atom": -0.901, "structure_is_from": "our own calculations"}, {"formula": "Cu3S2", "space_group": "P-42_1m", "share_of_atoms": 0.417, "formation_energy_eV_per_atom": -0.267, "structure_is_by_analogy": true}, {"formula": "Ag2S", "space_group": "Cmcm", "share_of_atoms": 0.062, "formation_energy_eV_per_atom": -0.125, "structure_is_from": "the Materials Project"}, {"formula": "Ag", "share_of_atoms": 0.021}], "energy_above_that_mixture_meV_per_atom": 280}, "notes_on_the_results": {"notes": ["The crystal's structure is within 0.1 Å of space group Pmmn.", "The crystal's relaxation began in space group P4/nmm with 8 atoms in the primitive cell, and didn't keep that symmetry.", "Through its 5 S, Ag shares edges with 8 Ag, and corners with 4 Ag (Ag–S–Ag 171°) and 5 Cu. Through its 4 O and 1 S, Cu shares edges with 4 Cu, and corners with 5 Ag and 4 Cu (Cu–O–Cu 133 to 154°).", "The formation energy is relative to fcc Ag, fcc Cu, O₂ molecules and orthorhombic S₈.", "Against the structure on which the magnetic orders were first compared, the lowest one's relaxation strains the crystal by up to 1.6% and shifts atoms by up to 0.18 Å."]}, "run_times": {"relaxation_and_ground_state": ["The learned potential PET-MAD, first guess at the structure, which DFT may not use (8 atoms): 15 s on 4 vCPUs (AMD EPYC).", "r²SCAN single point, 8 runs: from 9 s (8 atoms, 256 k-points, light settings) to 29 s (8 atoms, 726 k-points, spin-polarised) on 4 vCPUs (AMD EPYC), summing to 2.5 min.", "r²SCAN single point, 6 runs (spin-polarised): from 10 s (16 atoms, 128 k-points, light settings) to 40 s (32 atoms, 192 k-points) on 16 vCPUs (AMD EPYC), summing to 2.1 min.", "r²SCAN relaxation, 5 runs (spin-polarised): from 11 s (8 atoms, 294 k-points, 6 steps) to 71 s (32 atoms, 192 k-points, 4 steps) on 16 vCPUs, summing to 3.0 min.", "r²SCAN single point with band energies (16 atoms, 384 k-points, bands at 261 k-points, spin-polarised): 45 s on 16 vCPUs (AMD EPYC).", "Together these used 1.7 vCPU-hours."]}}